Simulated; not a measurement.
{"formula": "LaInO3", "space_group": "Pnma", "property": "Bader charges", "method": {"name": "r²SCAN, with Bader's analysis of the density", "program": "our DFT code", "known_error": "In our tests on over 100 crystals, our DFT code's and VASP's mean charges of an element differed by 0.01 e in the median, and by about 0.3 e at most, in perchlorates, where our DFT code's match a calculation with all the electrons."}, "notes": ["A Bader charge is not an oxidation state: in a salt it's usually smaller, and in an alloy it also counts how the atoms share the space.", "Our own script averages the atoms' charges, and gives any maximum of the density on a bond between two like atoms of a non-metal or metalloid to those atoms.", "The remaining notes are on the crystal's structure and ground state.", "The gap in r²SCAN is typically 20 to 30% too narrow, by our tests."], "caution": "The crystal's structure or ground state is in some doubt; see the notes after the results.", "values": {"mean_charges_e": {"La": 2.15, "In": 1.94, "O": -1.36}, "mean_basin_volumes_Å3": {"La": 18.3, "In": 11.3, "O": 13.6}}, "structure": {"cell": {"a": 5.949, "b": 8.252, "c": 5.734}, "sites": [["La", "4c", 0.0533, 0.25, 0.4845], ["In", "4a", 0, 0, 0], ["O", "4c", 0.4552, 0.25, 0.6129], ["O", "8d", 0.1984, 0.5598, 0.6961]], "relaxed_in": "r²SCAN", "starting_structure": "a measured one from the Crystallography Open Database"}, "ground_state": {"method": "r²SCAN", "program": "our DFT code", "energy_above_hull_meV_per_atom": 0, "magnetic_order": "none"}, "notes_on_the_results": {"notes": ["The remaining notes are on the crystal's structure and ground state.", "Only estimates put some other structures of this formula higher, so one may still be lower. They rest partly on a stored DFT result in our DFT code's r²SCAN, and partly on structures that a learned potential relaxed, and DFT didn't."]}, "run_times": {"this_property": ["Our DFT code, r²SCAN single point with Bader charges (20 atoms, 150 k-points): 19 s on 4 vCPUs (AMD EPYC)."]}}